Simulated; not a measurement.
{"film": "amorphous In–Ti oxide (In:Ti = 5:1)", "defect": "one added H", "series": "Added H atoms in amorphous In–Ti oxide (In:Ti = 5:1), from site to site", "method": "Plane-wave PAW DFT in our DFT code, at the one k-point (¼, ¼, ¼) and at the film's own fixed lattice. r²SCAN found the structures, with the middle of a smooth cutoff at 330 eV in the searches and then at 540 eV. HSE06, DD-PBE0 and HISS are single points at those structures, at 510 eV. DD-PBE0 has 1/ε∞ = 0.24 of exact exchange, by the film's calculated ε∞, and HISS is a double range-separated hybrid. An even number of electrons was relaxed without spin, and then tested for a lower magnetic state in r²SCAN, but in the hybrids' single points only at saddles with a narrow gap, and where Ti has about a fifth or more of r²SCAN's highest filled level. \"HSE06, relaxed\" is no single point, but has each structure converged again in HSE06. At each charge DFT relaxed starting structures about the site, and for a full shell that stayed there a learned potential proposed more. The lowest form at the site was taken, which needn't be the lowest in the cell. Where hops were searched, it then settled, step by step, into any lower minimum that it reaches with its electrons kept, either over less than 0.2 eV or, if that minimum is no hop away, by a way no higher than its lowest hop. Values are for the settled form unless they say otherwise. No search was made for single electrons on one or two Ti ions, which r²SCAN may not hold. H was searched throughout one sphere, of radius 3.5 Å about an O, so its forms lie at different places. At +1 it's a hydroxyl. At −1 it was searched as H⁻ on metal, and separately as a hydroxyl beside two electrons that metals trap within 4.2 Å of the H, and a level takes the lower of those in each method unless it says otherwise. That second search mostly began by drawing two metals together as the O between them made way, or by making room for a lone pair on any Sn, Sb or Ge. It had no learned potential, hops or settling, so how fast its form arises is unknown, and charge 0 wasn't started from it. A formation energy has the Fermi level at the conduction edge, counts O from ½O₂ and H from ½H₂ at rest, and has Kumagai and Oba's correction for a charge's images. A level (q/q′) is the Fermi level at which those charges tie. Levels are counted from the same method's conduction edge in the perfect cell, with its atoms at rest, so a negative one is in the gap and a positive one in the band. That edge is at Γ, from a 2×2×2 mesh. Electrons that spread over more than a quarter of the atoms are the band's, and give no value. Atoms' shares and charges, lengths and harmonic wavenumbers are r²SCAN's. A free energy adds the ideal gas and three modes for each atom that comes or goes, and no other change in the film's vibrations or edges. To see whether the glass itself had relaxed, each full shell's form was undone, with any missing O put back in the best of up to 25 holes. A form one hop away wasn't, and may include such a gain. It's the end of one of the lowest few hops, and others may end lower. A metal counts as bonded to O and to H within 2.65 and 2.45 Å for In and 2.55 and 2.3 Å for Ti. A bond to O is broken or made if it passes that by 0.15 Å on both sides. Coordinates are in Å from the O, the vacant site, the H or the middle of two H.", "film's_making": "The film is modelled by 6 cubic and periodic cells of 155 atoms, with no surface and no hydrogen of their own. They're fully oxidised (In at +3, Ti at +4), so no cation dopes them, and they have no carriers. A learned potential cooled each from a melt, at 30 K/ps from 1,900 to 700 K, at no pressure. Its cations began mixed at random, and cells so small can't show whether they would separate. 1 more of this film's cells was dropped for beginning to crystallise. r²SCAN relaxed the cells to zero pressure, though a cube keeps a shear stress, mostly of 1 to 2 GPa, and aged them: it put a vacancy (neutral, and +2) or a proton at each O, or a hydride beside each metal atom, relaxed, undid that and relaxed again, and kept forms that were over 0.04 eV lower with no O–O or metal–metal bond. A wider search can still find lower ones. A sputtered or ALD film isn't made so, and its structure may differ.", "known_errors": "A random sample of defects was repeated, across some tens of amorphous oxides of In or Sn with various other cations. At the same structures, 34 r²SCAN levels differed in VASP by 0.03 eV, and 70 formation energies by 0.05 (root mean squares; 2 and 4% of the gap). From each method's conduction edge, 136 levels lay on average 0.53 eV higher in r²SCAN than in the RPA with G₀W₀'s edge, and 0.38 higher in HSE06 (20 and 14% of G₀W₀'s gap). DD-PBE0's and HISS's differed from the RPA's by 2 and 4% of it (root mean squares), though their gaps are 19 and 23% wider. None of those was a one-electron level, or that of a hydroxyl's own search. At 16 sites in ten oxides with other cations than In, Ga and Zn, about 50% more starts were added to r²SCAN's search for a hydroxyl at −1. Fourteen kept their energy within 0.05 eV. One came out 0.09 eV higher, and one 0.74 lower, which lowers its level by about a third of r²SCAN's gap. The following tests are of the same methods in amorphous In–Ga–Zn oxides. At 34 sites r²SCAN's search was repeated with twice the effort and another seed. Of their 60 forms, 49 kept their energy within 0.05 eV. Seven came out lower, by up to 0.4 eV (about 30% of r²SCAN's gap), and four higher, by up to 0.75. Forms in five compositions were relaxed again in cells eight times as large, in r²SCAN at the lower cutoff and with no new search. Some bare vacancies then gave their electrons to the band, and fell by 0.4 to 1.5 eV (30% of r²SCAN's gap or more), so the small cell can hold forms that a film wouldn't. They were all three neutral ones whose filled level lay within 0.3 eV of the conduction edge, three of 13 from there to 0.7, and seven of nine at +1 within 0.6, but none of 13 deeper forms. With electrons kept at the defect, 39 levels moved by 0.05 eV (root mean square; 4% of that gap), and 81 formation energies by 0.06, but 20 others, in which more than five atoms move over 0.5 Å, by 0.18 (15%). Those tests were made before the hydroxyl was searched at −1. With about twice the starts its energy stayed within 0.05 eV at 17 of 24 sites, fell at six, by up to 0.3 eV (about 25% of r²SCAN's gap), and rose at one, by 0.4. A site then also starts from the whole cell's other minima, which lowered about one in eight, by a median of 0.3 eV and up to 1.2. Others may be missed by as much. In cells eight times as large, 20 forms with two electrons trapped beside one H were relaxed again too. Five of the nine whose filled level lay over r²SCAN's conduction edge or within 0.3 eV of it gave them to the band, but none of 11 deeper ones. With their electrons kept, their levels moved by 0.05 eV (root mean square; 3% of r²SCAN's gap). With the hydroxyl, 13 r²SCAN levels differed in VASP by 0.02 eV (2% of the gap), and 11 lay on average 0.57 eV over the RPA's, HSE06's 0.36 over, DD-PBE0's 0.04 under and HISS's 0.06 over (19, 12, 1 and 2% of G₀W₀'s gap). The correction for images puts its whole charge at the H, which by a model of two point charges lowers its level by about 0.02 eV.", "lab_check": "Nothing that this method gives for defects in this film has been checked against measurements. Against six measured amorphous oxides with Sn or Mg, HSE06's gaps were on average 31% too narrow, and HISS's and DD-PBE0's 12 and 15% off (root mean squares). What follows is of the same method in oxides of In, Ga and Zn alone. We found no measured thermodynamic level or formation energy of this defect in an amorphous film, so those and their trends with composition are unchecked. r²SCAN and HSE06 make H a shallow donor in crystalline ZnO, In₂O₃ and β-Ga₂O₃, as H or muonium is observed to be, while DD-PBE0 and HISS put its (+1/−1) level 0.3 eV under β-Ga₂O₃'s conduction edge. In dense amorphous InGaZnO₄ each method makes the lowest H⁺ stabler than the lowest H⁻ up to the conduction edge, in all eight cells, and in HSE06 no neutral atom was stable at any of 58 sites, as measured carriers and muons imply. A hydroxyl beside two trapped electrons, which was searched after that check, is stabler than the cell's lowest H⁺ at the edge in one of them in DD-PBE0 and HISS, and in none in r²SCAN or HSE06. With no bar set, H⁻'s filled level there (at the 50 or so sites where it stood out from the valence band) was on average 27% shallower in HSE06 than a measured state that grows with H but may be OH's, and 3 to 6% deeper in HISS and DD-PBE0. Five of hydrogen's harmonic wavenumbers in crystalline ZnO and In₂O₃ were 5.3% from measured ones in r²SCAN (root mean square, with the stretches' anharmonicity taken out), which just misses our bar of 5%. HSE06's gap of amorphous InGaZnO₄ is 21% under measured ones, and DD-PBE0's and HISS's are 8 to 9% over.", "cell": {"atoms": "In50 Ti10 O95", "side_Å": 12.64, "film's_density_g/cm³": 6.37}, "site": "cell 1, site 86, an O that was chosen at random, apart from its cell's others", "cell's_gap_eV": {"r²SCAN": 1.68, "HSE06": 2.63, "DD-PBE0": 3.25, "HISS": 3.52, "HSE06, relaxed": 2.71}, "calculated_static_permittivity_in_the_correction": 18.1, "charges": [{"charge": "+1", "starting_structures": "59, of which 15 went to another place or bonding", "hydrogen_is": "a hydroxyl", "hydrogen": [{"nearest_O_Å": 1.0, "next_O_Å": 1.69, "between_those_O_Å": 2.68, "nearest_O's_metals": "In at 2.21 Å (6 O), In at 2.24 Å (5 O), In at 2.24 Å (6 O)", "Bader_charge_e": 0.62}], "from_the_chosen_site_Å": 3.45, "film's_change": {"furthest_move": "O by 0.42 Å", "bonds_broken": "2 In–O", "bonds_made": "2 In–O"}, "atoms_within_3.5_Å_xyz": "H 0.00 0.00 0.00; O -0.77 0.62 -0.13; O 1.11 -1.18 0.47; In -1.80 -0.16 1.69; O 1.95 1.43 0.88; In 1.37 -1.53 -1.66; In -0.16 2.62 0.66; In -1.51 0.66 -2.21; O -1.82 -2.08 0.63; O -0.56 -1.55 -2.31; Ti 2.67 -0.31 1.05; O 2.29 0.43 -1.73; O -0.79 1.60 2.48; In -0.01 -2.77 1.89", "H's_wavenumbers_cm⁻¹": [3040, 1166, 979], "formation_energy_eV": {"r²SCAN": -0.74, "HSE06": -0.66, "DD-PBE0": -0.37, "HISS": -0.38, "HSE06, relaxed": -0.62}, "of_which_the_images'_correction_in_r²SCAN_eV": 0.08, "a_lower_form_one_hop_away": {"hop": "the proton moves to another O", "barrier_in_r²SCAN_eV": 1.02, "formation_energy_eV": {"r²SCAN": -0.99, "HSE06": -0.91, "DD-PBE0": -0.62, "HISS": -0.65, "HSE06, relaxed": -0.88}}}, {"charge": "0", "searched_without": "any start from the hydroxyl beside trapped electrons, which with one electron may be a form too, and the lowest", "starting_structures": "2, of which 2 gave electrons to the conduction band", "no_form": "r²SCAN found none here, and the hybrids weren't tried."}, {"charge": "−1", "searched_as": "H⁻ on metal", "starting_structures": "45, of which 4 went to another place or bonding and 17 gave electrons to the conduction band", "hydrogen_is": "H on metal", "hydrogen": [{"nearest_O_Å": 2.267, "its_metals": "In at 1.71 Å (5 O)", "Bader_charge_e": -0.35}], "from_the_chosen_site_Å": 3.01, "film's_change": {"furthest_move": "O by 1.16 Å", "move_over_0.5_Å": "2 O", "bonds_broken": "3 In–O and 1 Ti–O", "bonds_made": "2 In–O"}, "atoms_within_3.5_Å_xyz": "H 0.00 0.00 0.00; In 1.25 -0.05 1.16; O -1.62 1.35 -0.82; O -0.66 -1.70 -1.81; In -0.63 2.67 0.55; O 2.37 1.54 -0.31; In -1.20 0.24 -2.56; O 0.02 -1.17 2.66; O 2.67 -1.35 0.30; In -3.01 -0.04 -0.06; O 0.33 1.92 2.32; O -2.52 0.77 1.79; In -1.10 -3.06 -0.32; O -2.57 -1.97 0.78", "H's_wavenumbers_cm⁻¹": [1855, 544, 481], "highest_filled_Kohn–Sham_level_with_over_8%_on_H,_where_near_or_over_the_valence_edge_eV": {"r²SCAN": -1.27, "HSE06": -2.08, "DD-PBE0": -2.7, "HISS": -2.85, "HSE06, relaxed": -2.09}, "formation_energy_eV": {"r²SCAN": 1.33, "HSE06": 1.07, "DD-PBE0": 0.79, "HISS": 0.6, "HSE06, relaxed": 1.03}, "of_which_the_images'_correction_in_r²SCAN_eV": 0.06, "a_lower_form_one_hop_away": {"hop": "H moves among the metals", "barrier_in_r²SCAN_eV": 0.4, "formation_energy_eV": {"r²SCAN": 1.05, "HSE06": 0.9, "DD-PBE0": 0.62, "HISS": 0.49, "HSE06, relaxed": 0.84}}, "to_add_for_a_free_energy_eV": {"for its H, against 0.05 bar of H₂": {"100 °C": 0.29}}}, {"charge": "−1", "searched_as": "a hydroxyl beside two trapped electrons", "starting_structures": "86, of which 52 gave electrons to the conduction band, 14 went to another place or bonding and 5 trapped their charge elsewhere in the film", "hydrogen_is": "a hydroxyl", "hydrogen": [{"nearest_O_Å": 0.98, "next_O_Å": 1.9, "between_those_O_Å": 2.81, "nearest_O's_metals": "In at 2.21 Å (6 O), In at 2.24 Å (6 O), In at 2.36 Å (6 O)", "Bader_charge_e": 0.59}], "trapped_electrons": {"of_the_highest_filled_level": "In with 4 O has 19% (and gains 0.56 e), In with 5 O has 18% (and gains 0.56 e)", "closest_of_those_metals": "In–In at 2.84 Å, against 3.69 in the perfect film"}, "from_the_chosen_site_Å": 1.11, "film's_change": {"furthest_move": "O by 2.66 Å", "move_over_0.5_Å": "21 O, 8 In and 1 Ti", "bonds_broken": "22 In–O and 3 Ti–O", "bonds_made": "19 In–O and 1 Ti–O"}, "atoms_within_3.5_Å_xyz": "H 0.00 0.00 0.00; O 0.28 0.92 -0.17; O 0.15 -1.88 -0.26; In 1.32 -1.64 1.52; In 1.41 -1.33 -1.82; O -0.57 -0.96 2.41; O -2.55 -0.09 -0.79; In -0.09 1.44 -2.28; In -2.32 -0.80 1.23; O 2.68 -0.88 -0.08; In -0.95 2.64 0.58; O 1.87 0.41 2.16; In 2.52 1.36 0.44; O -0.48 -0.60 -2.88; O -2.51 1.43 1.46; O 1.99 0.59 -2.57", "H's_wavenumbers_cm⁻¹": [3420, 955, 898], "trapped_electrons'_Kohn–Sham_level_eV": {"r²SCAN": -0.42, "HSE06": -0.94, "DD-PBE0": -1.54, "HISS": -1.41, "HSE06, relaxed": -1.19}, "formation_energy_eV": {"r²SCAN": 0.8, "HSE06": 0.39, "DD-PBE0": 0.11, "HISS": 0.01, "HSE06, relaxed": 0.34}, "of_which_the_images'_correction_in_r²SCAN_eV": -0.02, "relaxed_at_+1,_in_r²SCAN_at_the_lower_cutoff": {"over_the_form_given_at_+1_eV": 1.08, "film's_furthest_atom_from_its_first_place_Å": 2.35}}], "level_(+1/−1)_from_the_conduction_edge_eV": {"r²SCAN": 0.77, "HSE06": 0.53, "DD-PBE0": 0.24, "HISS": 0.19, "HSE06, relaxed": 0.48}, "that_level_with_each_form_at_−1_eV": {"searched as H⁻ on metal": {"r²SCAN": 1.03, "HSE06": 0.87, "DD-PBE0": 0.58, "HISS": 0.49, "HSE06, relaxed": 0.82}, "searched as a hydroxyl beside two trapped electrons": {"r²SCAN": 0.77, "HSE06": 0.53, "DD-PBE0": 0.24, "HISS": 0.19, "HSE06, relaxed": 0.48}}, "that_level_with_the_lower_forms_one_hop_away_eV": {"r²SCAN": 0.89, "HSE06": 0.65, "DD-PBE0": 0.37, "HISS": 0.33, "HSE06, relaxed": 0.61}, "stable_charge_at_the_conduction_edge,_before_any_hop": {"r²SCAN": "+1", "HSE06": "+1", "DD-PBE0": "+1", "HISS": "+1", "HSE06, relaxed": "+1"}, "those_methods_agree_on_it": true, "notes": ["In the second form at −1, the film doesn't go back once the defect is undone, but in r²SCAN stays 0.95 eV over where it began."], "note_on_the_runs": "A run of rough relaxations has up to four, with the time of all and the steps of the longest.", "run_times": ["rough r²SCAN relaxations of a search, in our DFT code, 56 runs (155 to 156 atoms): 56 to 1,334 s each on 4 vCPUs (AMD EPYC, AMD EPYC 9755, Intel Xeon).", "relaxations with a learned potential, and not DFT, 2 runs (156 atoms): 5 to 7 s each on one shared H100.", "r²SCAN relaxation and single point, in our DFT code, 5 runs (155 to 156 atoms): 218 to 363 s each on 8 vCPUs (AMD EPYC, AMD EPYC 9755, Intel Xeon).", "single points in HSE06, DD-PBE0, HISS, with the search for lower states, in our DFT code, 4 runs (155 to 156 atoms): 39 to 60 s each on one H100.", "HSE06 relaxation and single point, in our DFT code, 4 runs (155 to 156 atoms): 21 to 39 s each on one H100.", "r²SCAN force constants by finite differences, in our DFT code, 3 runs (156 atoms): 237 to 523 s each on 8 vCPUs (AMD EPYC 9755).", "the molecule H₂ in each method, in our DFT code (2 atoms): 312 s on 8 vCPUs (Intel Xeon).", "single points in r²SCAN, HSE06, DD-PBE0, HISS, with the search for lower states, in our DFT code (155 atoms): 115 s on one H100.", "single points in HSE06, with the search for lower states, in our DFT code (155 atoms): 37 s on one H100."]}